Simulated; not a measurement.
{"formula": "La2O2Se", "space_group": "P-3m1", "property": "point defect", "of": {"defect": "La vacancy"}, "method": {"name": "HSE06 supercell at one k-point, with the atoms held where r²SCAN left them after a search in PBEsol, and corrected for its size", "program": "VASP 6.6.1, with our DFT code for the band gap and the permittivities, and pydefect 0.10.1 for the correction", "known_error": "This sort of defect wasn't checked systematically, but donors' levels deeper than 0.1 eV were 0.3 eV from measured ones on average, and anion vacancies' 0.5 eV; it binds localised holes less deeply than our study in r²SCAN, by up to 2 eV in the widest gaps."}, "notes": ["Charges from +1 to −3 were calculated, in a supercell of 50 atoms whose images lie 10.1 Å apart. There, at one mean-value k-point, away from Γ, VASP relaxed 29 defect structures with PBEsol, and then, with r²SCAN, the best at each charge that the defect held. A relaxation stops, often at its first step in the second functional, once it is predicted to gain under 4 meV more in the first or 8 meV in the second, and that gain is counted. One that runs out of steps may have up to 50 meV left. The size correction (after Kumagai and Oba) uses a static permittivity of 15.7 to 16.2 by axis.", "VASP then ran HSE06 on six of the defect's structures and on the perfect cell, with the atoms held. Those are the states that were stable in r²SCAN or might become so, and the hybrid hasn't tested any other charge. The valence-band top is the perfect cell's highest level, moved by r²SCAN's step from its k-point to the true top, and the gap of 3.4 eV is HSE06's by our DFT code.", "At a charge of −1 or above, the vacancy's holes can bond the anions around it in many ways. So further starting structures brought those anions together, or moved one towards the empty site. The most promising new structures, if any, were also relaxed in r²SCAN, and count where it finds them clearly lower. A still lower one isn't ruled out. Much of the conduction-band bottom lies on La, whose 4f levels r²SCAN misplaces, so the defect's levels are less sure than usual.", "Only the nearest neighbours are listed, so longer bonds may be left out.", "The remaining notes are on the crystal's structure and ground state.", "The gap in r²SCAN is typically 20 to 30% too narrow, by our tests."], "caution": "Some of these results are doubtful; see the notes after them.", "structure": {"cell": {"a": 4.093, "c": 7.172}, "sites": [["La", "2d", "1/3", "2/3", 0.2885], ["O", "2d", "1/3", "2/3", 0.6236], ["Se", "1a", 0, 0, 0]], "relaxed_in": "r²SCAN", "starting_structure": "a measured one from the Crystallography Open Database"}, "values": {"host_band_gap_eV": 3.38, "stable_charges": [1, -3], "further_charges_may_be_stable": true, "transition_levels": [{"charges": "+1/-3", "above_valence_band_eV": 1.02, "below_conduction_band_eV": 2.36}]}, "ground_state": {"method": "r²SCAN", "program": "our DFT code", "energy_above_hull_meV_per_atom": 0, "magnetic_order": "none"}, "notes_on_the_results": {"notes": ["As the Fermi level rises through the gap, the defect's charge goes from +1 to −3. (+1/−3) lies 1.02 eV above the valence-band top and 2.36 eV below the conduction-band bottom. It takes more than one electron at once (negative U), and there the charge 0 lies 0.31 eV higher, −1 lies 0.01 eV higher and −2 lies 0.24 eV higher.", "Counting from the valence-band top, the study from r²SCAN's energies, in the same gap, has (+1/−2) at 0.88 eV; (−2/−3) at 0.99 eV. That study's energy at a charge of −2 isn't plain r²SCAN's, whose self-interaction tends to spread a carrier. The trapped hole's energy is taken from its orbital, as calculated in the same structure without that carrier.", "At a charge of −3, its 4 nearest O (at first 2.40 to 2.45 Å away) move by 0.2 to 0.5 Å outwards. At a charge of +1, one Se atom nearby moves 2.4 Å towards the site, and then has 2 Se at 2.37 Å.", "With self-interaction taken out, the study in r²SCAN traps a hole 0.99 eV from the valence-band top, at a charge of −2. Methods can differ by half an eV or more on such a carrier, even on one structure.", "HSE06 often makes so wide a gap too narrow, by a few tenths of an eV or, in the widest, by over 2 eV, so levels may lie further from one edge or both than is given, and one just inside the true gap may be missed."]}, "run_times": {"this_property": ["Our DFT code, r²SCAN single point (5 atoms, 144 k-points): 4 s on 4 vCPUs (Intel Xeon 6975P-C).", "Our DFT code, HSE06 single point (5 atoms, 144 k-points): 18 s on 16 vCPUs (AMD EPYC).", "Our DFT code, r²SCAN single point with band energies (5 atoms, 196 k-points, bands at 4 k-points): 6 s on 4 vCPUs (Intel Xeon Platinum 8375C).", "Our DFT code, r²SCAN DFPT Γ-point phonons, permittivity and Born charges with their ground state (5 atoms, 196 k-points, further k-points of its own for the field's response): 12 s on 16 vCPUs (AMD EPYC).", "pydefect, finite-size charge corrections, 44 runs: 2 to 4 s each on 4 vCPUs, summing to 98 s.", "Its runs, timed or not, include those on the perfect crystal, and the semilocal search for the defect's structures."]}}